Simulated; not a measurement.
{"formula": "C8H18N2O4", "space_group": "P-1", "property": "relaxed structure and formation energy", "method": {"name": "r²SCAN+rVV10", "program": "dft", "known_error": "On molecular and organic crystals with hydrogen in our tests, none with a Hubbard U, it put 14 formation energies 0.1 eV per atom below their measured enthalpies, and made volumes 5% too small, on average. Its competing phases and elements may have used any of our builds. Put on one zero, their energies agreed within 0.13 meV per atom in nine of ten, but about one magnetic run in fifty ended in another state."}, "notes": ["The hull is built from a list of measured and predicted phases of these elements, in the same method. Most of those were relaxed by a learned potential and then loosely by DFT, which in a few left the potential's cell as it was.", "The formation energy leaves out zero-point energy, which matters with so much hydrogen, and in our tests those of compounds rich in N–H bonds lay 0.06 to 0.19 eV per atom below their measured enthalpies.", "The cohesive energy is relative to free atoms, and not to free molecules.", "An organic compound can lie far above the hull and still keep, since its bonds change only over high barriers.", "The groups are judged by their atoms' distances, and leave out bonds to metals.", "A label such as C1 counts that element's sites, in the structure's order.", "The formation energy is relative to graphite, H₂ molecules, O₂ molecules and N₂ molecules.", "In a crystal of molecules, the gap in r²SCAN+rVV10 was typically 35 to 45% narrower than by G₀W₀ in our tests."], "values": {"formation_energy_eV_per_atom": -0.443, "energy_above_hull_meV_per_atom": 93, "cohesive_energy_eV_per_atom": 4.34, "band_gap_eV": 5.44, "gap_is_direct": false, "least_direct_gap_eV": 5.57, "density_g_per_cm3": 1.4, "volume_Å3_per_atom": 7.65, "magnetic_order": "none", "covalent_groups_of_non_metals_per_formula_unit": {"C2H3O2": 2, "C4H12N2": 1}, "dimensions_of_bonding": 0, "is_polar": false, "nearest_neighbours_Å": {"H–N": 1.06, "C–H": 1.09, "C–O": 1.26}, "neighbours": {"C1": "3 H (2 at 1.09 and 1 at 1.10 Å) and 1 C at 1.51 Å", "C2": "2 O at 1.26 Å (123° apart) and 1 C at 1.51 Å", "C3 and C4": "2 H at 1.09 Å (109 to 110° apart), 1 N at 1.48 Å and 1 C at 1.51 Å (N–C–C 110°)", "H1, H2, H3, H4, H5, H8 and H9": "1 C at 1.09 to 1.10 Å", "H6 and H7": "1 N at 1.06 Å, facing 1 O at 1.62 to 1.63 Å (N–H···O 168 to 170°)", "O1 and O2": "1 C at 1.26 Å", "N": "2 H at 1.06 Å (108° apart) and 2 C at 1.48 Å (C–N–C 111°)"}, "lowest_mixture_of_other_formulas": [{"formula": "NH3·H2O", "space_group": "Pbca", "share_of_atoms": 0.438, "formation_energy_eV_per_atom": -0.675}, {"formula": "C", "share_of_atoms": 0.219}, {"formula": "H2O", "space_group": "R-3", "share_of_atoms": 0.188, "formation_energy_eV_per_atom": -1.067, "structure_is_from": "the Materials Project"}, {"formula": "CH4", "space_group": "I-43m", "share_of_atoms": 0.156, "formation_energy_eV_per_atom": -0.258, "structure_is_from": "the Materials Project"}], "energy_above_that_mixture_meV_per_atom": 93}, "measured": ["Measured at 150 K: a = 5.785 Å, b = 7.004 Å, c = 7.446 Å, α = 117.79°, β = 100.32° and γ = 90.12° (Safin et al., Dalton transactions, 2013; COD 7022914). The relaxed volume is 6.3% smaller. In the measured cell, the relaxed fractional coordinates put every atom but H within 0.20 Å of its measured place, and every H within 0.29 Å. A measured place of H is often rough, above all where it was found with X-rays, which hardly see H and put it too near the atom that it is bonded to.", "Measured: volume 8.17 Å³/atom (150 K, diffraction)."], "structure": {"cell": {"a": 5.706, "b": 6.73, "c": 7.316, "alpha": 117.12, "beta": 99.74, "gamma": 91.49}, "sites": [["C", "2i", 0.0288, 0.1486, 0.3261], ["C", "2i", 0.108, 0.7174, 0.5053], ["C", "2i", 0.4241, 0.3274, 0.0493], ["C", "2i", 0.4658, 0.7259, 0.1397], ["H", "2i", 0.031, -0.0199, 0.3134], ["H", "2i", 0.0598, 0.8676, 0.825], ["H", "2i", 0.2135, 0.224, 0.3647], ["H", "2i", 0.2296, 0.3201, 0.0107], ["H", "2i", 0.2711, 0.7185, 0.1002], ["H", "2i", 0.2946, 0.4278, 0.7343], ["H", "2i", 0.4379, 0.602, 0.3492], ["H", "2i", 0.4712, 0.2134, 0.1143], ["H", "2i", 0.4617, 0.1067, 0.7338], ["O", "2i", 0.0031, 0.3871, 0.6833], ["O", "2i", 0.3312, 0.7236, 0.561], ["N", "2i", 0.483, 0.4415, 0.7839]], "relaxed_in": "r²SCAN+rVV10", "before_relaxation": {"source": "a measured one from the Crystallography Open Database", "space_group": "P-1", "cell": {"a": 5.785, "b": 7.004, "c": 7.446, "alpha": 117.79, "beta": 100.32, "gamma": 90.12}, "sites": [["C", "2i", 0.0301, 0.1523, 0.3238], ["C", "2i", 0.1054, 0.7327, 0.5047], ["C", "2i", 0.4344, 0.3499, 0.0692], ["C", "2i", 0.4576, 0.7219, 0.1208], ["H", "2i", 0.0453, 0.0034, 0.3], ["H", "2i", 0.0548, 0.8504, 0.8038], ["H", "2i", 0.1875, 0.2295, 0.3643], ["H", "2i", 0.26, 0.3329, 0.0278], ["H", "2i", 0.2839, 0.7151, 0.0806], ["H", "2i", 0.3214, 0.4069, 0.7381], ["H", "2i", 0.4493, 0.6237, 0.3312], ["H", "2i", 0.4803, 0.2583, 0.1359], ["H", "2i", 0.4821, 0.126, 0.7777], ["O", "2i", 0.0071, 0.3687, 0.6796], ["O", "2i", 0.3266, 0.7483, 0.5564], ["N", "2i", 0.4824, 0.4202, 0.7826]]}}, "notes_on_the_results": {"notes": ["DFT reaches this structure both by itself and after a learned potential has taken the relaxation's first steps. No distortion of lower symmetry was looked for, except any that an order of spins or orbitals brings, so the crystal may be unstable against one.", "Its volume ends 6% smaller than in the measured structure from which it began. The calculation leaves out thermal and zero-point expansion.", "The strongest bonds, judged by their lengths, form separate C₄H₁₂N₂ and C₂H₃O₂ groups, and the shortest contact between those is H–O at 1.62 Å. Between atoms other than H it is O–N at 2.67 Å.", "Another structure of this formula, in space group C2/c, made of separate C₄H₉O₂N molecules, lies 160 meV per atom above the crystal.", "No moments survive from a start with parallel spins.", "The band gap is indirect, from the zone-boundary point k = (0.5, 0, −0.5) to a point near k = (0.17, 0.01, 0.37). The least direct gap lies at a point near k = (0.39, 0.01, 0.35). Here k is in the reciprocal axes of the conventional cell."]}, "run_times": {"relaxation_and_ground_state": ["The learned potential PET-MAD, first guess at the structure, which DFT may not use (32 atoms): 20 s on 4 vCPUs (AMD EPYC).", "r²SCAN+rVV10 single point, 2 runs (32 atoms, 36 k-points, spin-polarised): 6 to 10 s each on 16 vCPUs (AMD EPYC).", "r²SCAN+rVV10 relaxation, 4 runs (32 atoms): from 14 s (36 k-points, 9 steps) to 17 s (36 k-points, 14 steps) on 16 vCPUs (AMD EPYC), summing to 63 s.", "r²SCAN+rVV10 single point with band energies, 3 runs (32 atoms, 36 k-points): from 5 s (bands at 15 k-points) to 11 s (bands at 156 k-points) on 16 vCPUs (AMD EPYC), summing to 22 s.", "Together these used 28 vCPU-minutes."]}}